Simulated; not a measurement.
{"formula": "SrRh2O4", "space_group": "Pmmn", "property": "orbital make-up of the electronic states", "method": {"name": "r²SCAN, with Löwdin's projections of the states", "program": "our DFT code", "known_error": "In our tests on 61 crystals, our DFT code and VASP agreed within 0.05 eV on a centre and 1 point on a share nine times in ten, but another choice of orbitals often changes a share by 10 to 60% of itself, and typically moves a centre by 0.1 eV, or by 0.3 for an early metal's d and 0.7 for a metal's p."}, "notes": ["Our DFT code projects the states on free atoms' orbitals, made orthogonal by Löwdin's method, and our own script averages over energy, so counts and shares are approximate.", "A shell's centre is the mean energy of the middle 80% of its filled states, over all its element's atoms, and its marks are the means around their 10% and 90% points. Its count includes its share of the bonds, so a formally empty shell has one too.", "What a shell has below the lowest energy that is counted, as in the 2s bands of N, O and F, is left out, so its count can be short.", "Energies are from the valence-band top, and states are counted down to −12 eV. A shell may have gaps between its marks, so its centre is a mean and needn't be a level. Weight in a distant band can pull a mark far out, and the centre too.", "The shares of the highest filled and the lowest empty state are means over any states that are degenerate with them. Those within 0.3 eV can differ, since a flatter band nearby can outweigh that state.", "The rest of the states lies in shells that aren't named, such as most elements' outer s, or in no orbital, as between the atoms. Most metals' empty p shells aren't projected on, so their neighbours' counts and shares take in part of that weight.", "The empty d shell of Sr is projected on for the shares, and not for the counts.", "The d shell of Sr is wide enough to take in part of the neighbours' states, so its weight in the filled states can be too high.", "The remaining notes are on the crystal's structure and ground state.", "In our tests on compounds of Rh, Ir, Pd, Pt or Au with oxygen or a halogen, the gap in r²SCAN was typically 30 to 50% narrower than HSE06's, which may itself be too wide."], "caution": "The crystal's structure or ground state is in some doubt; see the notes after the results.", "structure": {"origin_choice": 2, "cell": {"a": 6.176, "b": 11.326, "c": 5.357}, "sites": [["Sr", "2a", 0.25, 0.25, 0.1433], ["Sr", "2b", 0.25, 0.75, 0.463], ["Rh", "4c", 0, 0, 0], ["Rh", "4e", 0.25, 0.0055, 0.502], ["O", "4e", 0.25, 0.0923, 0.8355], ["O", "4e", 0.25, 0.5861, 0.1706], ["O", "8g", 0.0039, 0.5939, 0.6658]], "relaxed_in": "r²SCAN", "starting_structure": "a calculated one from the Materials Project"}, "values": {"filled_shells": {"Rh 4d": {"electrons_per_atom": 7.3, "centre_eV": -2.42, "lower_mark_eV": -6.2, "upper_mark_eV": -0.3}, "O 2p": {"electrons_per_atom": 5.0, "centre_eV": -4.46, "lower_mark_eV": -6.3, "upper_mark_eV": -1.4}}, "shares_within_0.3_eV_of_the_valence_band_top_percent": {"Rh 4d": 65, "O 2p": 31, "Sr 4d": 1, "the rest": 2}, "shares_within_0.3_eV_of_the_conduction_band_bottom_percent": {"Rh 4d": 58, "O 2p": 23, "Sr 4d": 4, "the rest": 15}, "shares_of_the_highest_filled_state_percent": {"Rh 4d": 60, "O 2p": 36, "the rest": 3}, "shares_of_the_lowest_empty_state_percent": {"Rh 4d": 56, "O 2p": 18, "Sr 4d": 9, "the rest": 18}}, "ground_state": {"method": "r²SCAN", "program": "our DFT code", "energy_above_hull_meV_per_atom": 5, "magnetic_order": "none"}, "notes_on_the_results": {"notes": ["The remaining notes are on the crystal's structure and ground state.", "The crystal lies 5 meV per atom above another structure of this formula, one built by analogy with a form of CaRh₂O₄, in space group Pnma."]}, "run_times": {"this_property": ["Our DFT code, r²SCAN single point with density of states, 2 runs (28 atoms, 60 k-points, 495-point k-mesh for the density of states): 42 s each on 16 vCPUs (AMD EPYC).", "Of these, the runs added for the analysis of the shells (methods run: r²SCAN) used 11 vCPU-minutes.", "Of these, the runs added for the analysis of the band edges (methods run: r²SCAN) used 11 vCPU-minutes.", "A calculation may also rest on runs that weren't added for it."]}}